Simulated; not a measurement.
{"formula": "Ca2AlTiO6", "space_group": "C2/m", "property": "magnetocrystalline anisotropy and orbital moments", "method": {"name": "r²SCAN with spin–orbit coupling, by second variation with a local stand-in for r²SCAN's exchange–correlation kernel in the spins' response", "program": "dft", "known_error": "On 20 ferromagnetic metals in our tests, given their measured structures and orders, it had the measured easy direction for 15 and the anisotropy constant within a factor of two for 10, but another order can reverse its sign."}, "notes": ["These values belong to the calculated collinear order, which may well not be the real one, and another order would have others.", "The finest k-mesh has 2,744 points, with 70 empty bands and a smearing of 0.1 eV.", "An element's sites are numbered as they come in the structure.", "The remaining notes are on the crystal's structure and ground state.", "r²SCAN can give a metal moments that are too large, or that the real one lacks, and can choose the wrong order."], "caution": "The crystal's structure or ground state is in some doubt; see the notes after the results.", "values": {"anisotropy_constant_MJ_per_m3": null}, "structure": {"cell": {"a": 9.235, "b": 5.338, "c": 5.355, "beta": 125.32}, "sites": [["Ca", "4i", 0.2507, 0, 0.7551], ["Al", "2a", 0, 0, 0], ["Ti", "2d", 0, 0.5, 0.5], ["O", "4i", 0.2462, 0, 0.3046], ["O", "8j", 0.0303, 0.2462, 0.7845]], "relaxed_in": "r²SCAN", "starting_structure": "a calculated one from the Alexandria database"}, "ground_state": {"method": "r²SCAN", "program": "dft", "energy_above_hull_meV_per_atom": 81, "magnetic_order": "ferromagnetic"}, "notes_on_the_results": {"notes": ["None of the figures below is given as a value, since it is an oxide or a halide that comes out as a metal, which is often false and then spoils the anisotropy.", "Spin–orbit coupling is added to the collinear state by second variation. In r²SCAN the spin moments within atomic spheres are Ti −0.04, O1 0.16, O2 0.16 μB. The net spin moment gives μ₀M = 0.11 T.", "The easiest direction comes out as [0.15 0 1]. Spins along [302] cost 0.0004 meV per magnetic atom more, and along b, the hardest, 0.0015. The barrier between the first two is K = 0.0032 MJ/m³, to within about 0.0016 from the k-points and their smearing.", "Orbital moments within atomic spheres, in second variation, with the spins along [0.15 0 1] and then along [302], and positive where parallel to the atom's spin: O1 0.001 and 0.002 μB.", "The remaining notes are on the crystal's structure and ground state.", "The crystal's carriers and moments are those of holes in its anions' p bands. A functional without exact exchange spreads such holes too far, and so can a hybrid on the same symmetric structure. A real crystal would probably trap them, on single anions or in bonds between two, and not be a magnetic metal."]}, "run_times": {"this_property": ["r²SCAN single point with force-theorem magnetic anisotropy, 2 runs (10 atoms, 7×7×7 k-mesh, spin-polarised): 18 s and 54 s (14×14×14 k-mesh for the non-self-consistent bands) on 16 vCPUs (AMD EPYC).", "pymatgen, Ewald sums of magnetic dipoles: 2 s on 4 vCPUs (Intel Xeon).", "Together these used 19 vCPU-minutes."]}}